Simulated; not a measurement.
{"formula": "NbV5Ga2", "space_group": "Pbam", "property": "electric field gradients and quadrupole couplings", "method": {"name": "r²SCAN", "program": "dft", "known_error": "In our tests on 74 crystals, none a known magnet or with a U, 83 quadrupole couplings lay typically 10% from the measured ones, but small ones can be far off, and in four salts with nearly degenerate d orbitals Fe's Mössbauer splittings were mostly 1.6 to 3 times too large."}, "notes": ["The gradients are for atoms at rest. Vzz is the tensor's principal value of largest size. A coupling is the size of eQVzz/h, for the isotope's tabulated quadrupole moment Q (Stone, IAEA, INDC(NDS)-0833, 2021). A site's number counts its element's sites in the structure's order.", "The gradients are those of the magnetic state, whose order, uneven filling of the orbitals or slight distortion can give a site a gradient or an asymmetry that the structure's symmetry forbids. Where it makes a site's atoms differ, the largest is given. An NQR line leaves out the hyperfine field of that order, which would split it."], "caution": "Some of these results are doubtful; see the notes after them.", "structure": {"cell": {"a": 5.241, "b": 10.369, "c": 4.147}, "sites": [["Nb", "2a", 0, 0, 0], ["V", "2c", 0, 0.5, 0], ["V", "4g", 0.0862, 0.2585, 0], ["V", "4h", 0.1983, 0.8685, 0.5], ["Ga", "4h", 0.2009, 0.6214, 0.5]], "relaxed_in": "r²SCAN", "starting_structure": "a calculated one from the Alexandria database"}, "values": {"sites": {"Nb": {"Vzz_1e21_V_per_m2": 5.01, "asymmetry": 0.6, "isotope": "93Nb", "quadrupole_coupling_size_MHz": 38.8, "highest_NQR_line_MHz": 6.26}, "V1": {"Vzz_1e21_V_per_m2": -4.04, "asymmetry": 0.36, "isotope": "51V", "quadrupole_coupling_size_MHz": 5.08, "highest_NQR_line_MHz": 1.07}, "V2": {"Vzz_1e21_V_per_m2": 3.08, "asymmetry": 0.99, "isotope": "51V", "quadrupole_coupling_size_MHz": 3.87, "highest_NQR_line_MHz": 0.742}, "V3": {"Vzz_1e21_V_per_m2": -5.3, "asymmetry": 0.39, "isotope": "51V", "quadrupole_coupling_size_MHz": 6.67, "highest_NQR_line_MHz": 1.41}, "Ga": {"Vzz_1e21_V_per_m2": 2.06, "asymmetry": 0.18, "Vzz_axis": "at 39° to its shortest bond (to V)", "isotope": "69Ga", "quadrupole_coupling_size_MHz": 8.5, "highest_NQR_line_MHz": 4.27}}}, "ground_state": {"method": "r²SCAN", "program": "dft", "energy_above_hull_meV_per_atom": 87, "magnetic_order": "ferromagnetic", "kind_of_order_is_decided_in_this_method": false}, "notes_on_the_results": {"notes": ["By Löwdin's projections, Ga's p orbital along the axis of Vzz holds 0.88 electrons, and the two across it 0.97 each on average. These counts move charge from anions to cations, so they compare only between sites with like neighbours, and to about 0.03 electron. In our tests an imbalance of under 0.2 electron followed the gradient poorly.", "At Nb, V1, V2 and V3, a coarser mesh of k-points may change the gradient by up to a quarter, or by 0.04 × 10²¹ V/m² where it is small.", "Where the asymmetry is near 1, Vzz's sign and axis say little.", "The remaining notes are on the crystal's structure and ground state.", "The magnetic order is undecided, since the lowest states are too close to rank with confidence. DFT often gives a metal weak moments that the real one lacks, so this one's may not be real."]}, "run_times": {"this_property": ["r²SCAN single point with electric field gradients, 2 runs (16 atoms, spin-polarised): 53 s (378 k-points) and 7.2 min (864 k-points) on 16 vCPUs.", "r²SCAN single point (16 atoms, 378 k-points, spin-polarised): 2.0 min on 16 vCPUs (Intel Xeon).", "Together these used 2.7 vCPU-hours."]}}